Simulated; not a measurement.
{"material": "P6₃/mmc Cd(0001) on Fd-3m ZrMo₂(111)", "family": "joints between two conductors", "design": {"substrate": "ZrMo2", "film": "Cd", "fit": 1}, "method": "One abrupt interface between two stoichiometric slabs in vacuum, at 0 K, with the film strained to the substrate. Indices are on the axes of each space group's standard setting. Each crystal was relaxed beforehand in r²SCAN+rVV10 in VASP. The learned potential PET-MAD ranked its faces and endings, and with D3 chose the arrangement, and but for magnetic metals and some other magnets set the film's thinning and inner displacements and each slab's far face, which DFT holds as they are. r²SCAN+rVV10 in our DFT code (PAW, 480 eV, dipole correction) relaxed up to 6 Å on each side of the interface, and the same atoms of each slab alone, for up to three pairs of endings. The values are those of the pair with the highest work of separation less the cost of its two cuts, which is the potential's less what the bare slabs gain in DFT.", "check_against_measurements": {"summary": "The works were compared with published values for 30 pairs. The 6 pairs of solid elements, whose values rest on estimated surface energies, were 0.27 J/m² off (root mean square), but the 24 of a metal on a carbide, nitride or boride, mostly measured as liquid drops and then raised by 28% (the median by which the solid metals' calculated surface energies exceed their liquids' measured surface tensions), were 1.3 J/m² too high on average, and their differences hardly beat predicting none (1.15 against 1.26 J/m²). The work functions of 41 faces, nearly all of elements, were 0.31 eV off, and 0.11 eV too low on average. Works between other compounds, and the distance, are unchecked. About a fifth of the library was added after this comparison: most of its magnets, ordered alloys and semimetals, every crystal of over 24 atoms, and those with Pr, Nd or a noble gas.", "properties": {"work of separation": {"bar": "missed, with an error in a change of 1.18 J/m², against a bar of 0.45 and 1.44 for predicting no change", "least_change_taken_as_resolved": "1.45 J/m²"}, "contact potential": {"bar": "missed, with an error in a change of 0.41 eV, against a bar of 0.30 and 0.82 for predicting no change", "least_change_taken_as_resolved": "0.45 eV"}}}, "warnings": ["Nothing tests how far the two crystals would react in time, or whether this interface could be grown. Other faces, endings or oxygen contents can give very different values."], "substrate": {"formula": "ZrMo2", "space_group": "Fd-3m", "lattice_lengths_A": [7.587, 7.587, 7.587], "face": "(111)", "cells_in_the_ending": 1, "outer_planes_before_relaxing": "Mo₃, Zr at 1.6 Å, Mo at 2.2 Å, Zr at 2.7 Å", "on_the_relaxed_bare_face": "each element's outermost atom lies at a depth of 0.0 Å for Mo and 1.6 Å for Zr", "bare_work_function_eV": 4.7}, "film": {"formula": "Cd", "space_group": "P6_3/mmc", "lattice_lengths_A": [2.981, 2.981, 5.549], "face": "(0001)", "cells_in_the_ending": 1, "outer_planes_before_relaxing": "Cd, Cd at 2.8 Å", "note": "The lattice lengths are the unstrained crystal's, and the bare levels the strained film's.", "bare_work_function_eV": 4.11}, "fit": "3 cells of Cd(0001) on 1 of ZrMo₂(111), with [01-10] along [10-1], in 24.9 Å² and 33 atoms; the film is strained by +3.9% and +3.9% in the plane and −8.3% along its normal", "values": {"work_of_separation_J_per_m2": 3.41, "shortest_distance_across_A": 2.95, "contact_potential_eV": -0.59}, "standard_errors": {}, "definitions": {"work_of_separation_J_per_m2": "The energy to part the interface into two relaxed slabs, with the film still strained.", "shortest_distance_across_A": "The shortest distance between an atom of the substrate and one of the film.", "contact_potential_eV": "The film's work function less the substrate's, on the bare faces that join."}, "search": ["the learned potential PET-MAD, with D3's dispersion, relaxed 30 placings of 3 pairs of endings, and has a work of separation of 3.43 J/m² for this one", "ZrMo₂ ends, before relaxing and in one cell of its face, in Mo₃, Zr at 1.6 Å, Mo at 2.2 Å, Zr at 2.7 Å", "Cd ends, before relaxing and in one cell of its face, in Cd, Cd at 2.8 Å"], "other_endings": ["in the same DFT with ZrMo₂ ending in Zr, Mo at 0.5 Å, Zr at 1.1 Å, Mo₃ at 2.7 Å, which ranks 0.72 J/m² behind: contact potential +0.65 eV and work of separation 2.74 J/m², with a bare work function of 3.46 eV for ZrMo₂ and Cd–Mo nearest across (its joined cell's furthest atom, of Cd, moved 0.90 Å)", "in the same DFT with ZrMo₂ ending in Zr, Mo₃ at 1.6 Å, which ranks 0.79 J/m² behind: contact potential +1.14 eV and work of separation 2.73 J/m², with a bare work function of 2.97 eV for ZrMo₂ and Cd–Mo nearest across (its joined cell's furthest atom, of Cd, moved 1.71 Å; less sure, for a rearranged joined cell and a slab that may have changed form)"], "bonding": "shortest distance across 2.95 Å (Cd–Mo, the film's atom first); contacts within 1.17 times their covalent radii and 0.7 Å of both atoms' shortest: Cd–Mo 48.1 per nm² at 2.95–3.03 Å, Cd–Zr 4.0 per nm² at 3.03 Å", "structure": {"cell_A": [[5.365, 0.0, 0.0], [-2.682, 4.646, 0.0], [0.0, 0.0, 38.4]], "symbols": "Zr Mo Zr Mo Mo Mo Zr Mo Zr Mo Mo Mo Zr Mo Zr Mo Mo Mo Cd Cd Cd Cd Cd Cd Cd Cd Cd Cd Cd Cd Cd Cd Cd", "substrate_atoms": 18, "positions_from_the_learned_potential_A": [[2.69, 1.56, 7.34], [-2.68, 4.65, 7.81], [0.01, 3.1, 8.28], [4.03, 0.78, 9.88], [1.35, 0.78, 9.88], [2.69, 3.09, 9.88], [0.0, 3.1, 11.51], [2.68, 1.55, 12.04], [0.0, -0.0, 12.59], [1.35, 2.32, 14.22], [4.02, 2.32, 14.22], [-0.0, 4.65, 14.23], [-2.68, 4.65, 15.85], [0.0, 3.1, 16.38], [2.68, 1.55, 16.96], [-1.37, 3.88, 18.58], [1.36, 3.89, 18.58], [-0.0, 1.52, 18.57], [2.69, 1.55, 31.06], [0.9, 4.64, 28.43], [2.68, 1.55, 25.91], [3.56, 0.04, 23.43], [2.68, 1.55, 20.08], [0.0, 3.1, 31.06], [0.9, 1.55, 28.43], [0.0, 3.1, 25.91], [0.95, 1.55, 23.42], [0.0, 3.1, 21.06], [0.0, 0.0, 31.06], [-1.78, 3.1, 28.43], [-2.68, 4.64, 25.91], [3.56, 3.06, 23.42], [-0.0, 0.0, 21.09]], "relaxed_positions_A": [[2.69, 1.56, 7.34], [-2.68, 4.65, 7.81], [0.01, 3.1, 8.28], [4.03, 0.78, 9.88], [1.35, 0.78, 9.88], [2.69, 3.09, 9.88], [0.0, 3.1, 11.51], [2.68, 1.55, 12.04], [0.0, 0.0, 12.59], [1.34, 2.32, 14.23], [4.01, 2.32, 14.23], [-0.01, 4.65, 14.23], [-2.69, 4.65, 15.88], [-0.01, 3.1, 16.41], [2.67, 1.55, 16.95], [-1.4, 3.88, 18.61], [1.37, 3.88, 18.59], [0.0, 1.52, 18.58], [2.68, 1.56, 31.14], [0.89, 4.66, 28.51], [2.68, 1.56, 25.99], [3.54, 0.06, 23.48], [2.68, 1.54, 19.98], [-0.0, 3.11, 31.14], [0.89, 1.56, 28.51], [-0.0, 3.11, 25.99], [0.95, 1.57, 23.47], [0.0, 3.09, 21.09], [-0.0, 0.02, 31.14], [-1.79, 3.11, 28.51], [-2.68, 4.66, 25.99], [3.57, 3.08, 23.48], [-0.02, 0.01, 21.14]], "largest_force_eV_per_A": 0.039}, "run_times": ["structure search with the learned potential PET-MAD and D3 (33 atoms): 86 s on 16 vCPUs (AMD EPYC).", "r²SCAN+rVV10 relaxation of a slab in our DFT code, 7 runs (15 to 33 atoms): 20 to 137 s each on 16 vCPUs (AMD EPYC).", "r²SCAN+rVV10 single point of a slab in our DFT code, 7 runs (15 to 33 atoms): 18 to 102 s each on 16 vCPUs (AMD EPYC, Intel Xeon)."]}